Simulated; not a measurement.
{"property": "formation energy and charge levels of a defect in a 2D semiconductor or insulator", "host": "monolayer MoSe₂ (2H)", "formula": "MoSe2", "defect": "an adatom of Se", "symbol": "Se_ad", "series": ["Adatoms on monolayer MoSe₂, with what is put in changing", "Monolayers with Se as an adatom, with the host changing"], "method": "Plane-wave PAW DFT in our DFT code, on a free-standing monolayer that repeats only in its plane, with no symmetry and no vibrations. r²SCAN+rVV10 made 79 rough relaxations in a cell of 48 sites at one k-point, from different sites, remade bonds, random moves and net spins, and from the lowest neutral shapes among 120 relaxations in the learned potential PET-MAD and in another. r²SCAN+rVV10 relaxed the lowest few at each charge in the main cell of 108 sites at Γ, and HSE06, which has no dispersion here, relaxed the lowest few of those, and each charge's shape at the next. r²SCAN+rVV10 also tried HSE06's lowest. rev-vdW-DF2 relaxed only r²SCAN+rVV10's lowest, or failing that HSE06's. Each of these three functionals has its own lattice, which is held. Forces were brought under 0.025 eV/Å. The charges from −2 to +2 were tried. The screened hybrid is a single point on HSE06's structure. It is r²SCAN with a share of exact exchange that follows the sheet's calculated screening, from 6% at short range to 100% at long range. Spin–orbit coupling is only in the values that name it, which are single points with any moment along the normal. Each listed charge's lowest state in the main cell was tested by our DFT code's search for lower electronic states. A charged cell is corrected to a lone defect by our own form of the dielectric-slab correction (after Komsa and others, Phys. Rev. X 4, 031044), with r²SCAN+rVV10's static polarisabilities and the far atoms' potentials. The large cell has 243 sites.", "lab_check_and_known_error": "This kind missed its lab check for levels, sites and ionisation energies, and passed it for the type of doping. The levels were measured by tunnelling in Mo and W dichalcogenides on substrates, while these sheets are free, and are themselves uncertain by 0.1 to 0.35 eV. With spin–orbit shifts added, HSE06's one-electron levels missed 21 measured depths by 0.30 eV on average (14% of the gap, against a mark of 10%), mostly by being shallower, and ordered 87% of clearly different pairs rightly. Its charge transition levels missed 12 by 0.29 eV (15%), the screened hybrid's by 0.27 (14%), and both ordered only 55% rightly. HSE06 had the measured type of doping in 24 of 26 cases, and the site, shape or spin in 10 of 14, some of them measured on thicker crystals, and two hosts' ionisation energies missed by 3% on average. Before doubtful measurements were set aside those were 25 of 29, 10 of 15 and, for three hosts, 6%. No formation energy was checked against a measurement. In r²SCAN+rVV10, and mostly in Mo and W dichalcogenides, a cell about twice as large moved formation energies and levels by 0.02 eV on average (under 1% of the mean energy or gap), though a shallow carrier's can move by 0.2. In that functional VASP repeated 49 formation energies to 0.02 eV on average (0.7% of their mean size), and 99 levels to under 0.01 eV (0.3% of the gap). In 59 cases from across this kind, a search with three times the starts found an HSE06 state that was over 0.1 eV lower (4% of a typical gap) at 10 of 195 charges, by up to 0.85 eV, though at none in a Mo or W dichalcogenide.", "definitions": "A defect counts as named while its guests stay near their sites and no other atom leaves its own by most of a bond. Other defects of the same atoms, such as swaps, weren't searched in full. Charge transition levels are thermodynamic, between the lowest shapes and spins found at each charge, and include the weakly screened energy of charging a sheet in vacuum. Of the band gaps, only the screened hybrid's and G₀W₀'s have that energy too, so a level just beyond another method's edge (a negative depth) can be inside a free sheet's gap. The screened hybrid's depths can be a few tenths of an eV too large, as its gap is mostly wider than G₀W₀'s and lacks spin–orbit coupling. A substrate or a dielectric would narrow the gap, and make donors and acceptors shallower. A carrier spreads over the cell if its mean weight on the outer half of the atoms is over 60% of that on all. A charge that is only such a carrier isn't counted, and a method that doesn't hold a charge has no value for its levels. A defect that is positive at mid-gap acts as a donor, and one that is negative as an acceptor, while a neutral one may still be a deep trap. There two charges are given where a level lies within 0.1 eV, and a neutral defect's spread carrier counts as given up. The screening length is 2π times the in-plane polarisability. One-electron levels are Kohn–Sham eigenvalues above that method's valence band, aligned by the far atoms with no charge correction. They're among the ten bands on either side of the last filled one, less those that spread over the cell. Without spin or spin–orbit coupling each holds two electrons. HSE06's solid reservoirs have r²SCAN+rVV10's cells, which are scaled to its own minimum unless they hold layers, chains or molecules. In a limit that is rich in one of the host's elements, the monolayer sets the other's, and no further compound is considered. A method in which the monolayer is unstable against its elements has no such limits. Heights count from the bent sheet, and nearest atoms are in Å from the defect's middle, with z along the normal. Moments are Hirshfeld's. A small v is a vacancy.", "notes": ["At the charge +2, HSE06 didn't hold a further hole at the defect.", "At the charge +1, HSE06 didn't hold a further hole at the defect.", "In HSE06 the level to the charge -2 lies well inside the conduction band, and isn't listed.", "In the screened hybrid the charge -1 is stable over less than 0.15 eV, which is within the method's error."], "host_values": {"lattice_constants_Å": {"HSE06": [3.281], "r²SCAN+rVV10": [3.304], "rev-vdW-DF2": [3.304]}, "bonds_in_HSE06_Å": {"Mo–Se": [2.51]}, "band_gap_eV": {"HSE06": 1.98, "screened hybrid": 2.44, "r²SCAN+rVV10": 1.57, "rev-vdW-DF2": 1.49, "r²SCAN+rVV10 with spin–orbit coupling": 1.46, "G₀W₀ from r²SCAN, on HSE06's structure": 2.18}, "valence_band_from_the_vacuum_eV": {"HSE06": -5.72, "screened hybrid": -5.99, "r²SCAN+rVV10": -5.58, "rev-vdW-DF2": -5.53, "r²SCAN+rVV10 with spin–orbit coupling": -5.48}, "static_screening_length_in_r²SCAN+rVV10_Å": 49.5, "carriers_trapped_by_the_perfect_sheet": {"about": "In the same cells and methods, the sheet with no defect was searched for a pair of holes or of electrons that traps itself, from joined atoms and broken bonds, and in HSE06 for a single carrier, from a few distortions. A positive depth means that they are lower trapped than in the band, and a negative one that the state is metastable. No barrier to trapping was calculated, and none of this was checked against a measurement.", "states": [{"carriers": "an electron", "structure_in_HSE06": "No bond is made or broken. The largest moment is 0.53 μB, on Mo.", "transition": "(0/-1)", "below_the_conduction_band_eV": {"HSE06": -0.29, "screened hybrid": -0.07}}]}, "formation_energy_eV_per_formula_unit": {"HSE06": -2.31, "r²SCAN+rVV10": -2.05, "rev-vdW-DF2": -1.85}}, "formation_energy_when_neutral_eV": {"from solid Se (P3_121)": {"HSE06": 1.31, "r²SCAN+rVV10": 1.31, "rev-vdW-DF2": 1.31, "r²SCAN+rVV10 in the large cell": 1.31}, "Mo-rich": {"HSE06": 2.47, "r²SCAN+rVV10": 2.33, "rev-vdW-DF2": 2.23}, "Se-rich": {"HSE06": 1.31, "r²SCAN+rVV10": 1.31, "rev-vdW-DF2": 1.31}}, "energy_released_as_the_free_neutral_atom_joins_the_sheet_eV": {"HSE06": 1.05, "r²SCAN+rVV10": 1.39, "rev-vdW-DF2": 1.51, "r²SCAN+rVV10 in the large cell": 1.39}, "charge_with_the_Fermi_level_at_mid_gap": {"HSE06": "0", "screened hybrid": "0", "r²SCAN+rVV10": "0", "rev-vdW-DF2": "0"}, "charges_stable_within_the_gap": {"HSE06": [0], "screened hybrid": [0, -1]}, "charge_transition_levels": [{"transition": "(0/-1)", "caution": "Some of these results are doubtful; see the notes after them.", "from_the_vacuum_eV": {"HSE06": -3.48, "screened hybrid": -3.59, "r²SCAN+rVV10": -3.66, "rev-vdW-DF2": -3.79, "r²SCAN+rVV10 with spin–orbit coupling": -3.66, "r²SCAN+rVV10 in the large cell": -3.68}, "above_the_valence_band_eV": {"HSE06": 2.24, "screened hybrid": 2.39, "r²SCAN+rVV10": 1.92, "rev-vdW-DF2": 1.74, "r²SCAN+rVV10 with spin–orbit coupling": 1.82, "r²SCAN+rVV10 in the large cell": 1.9}, "below_the_conduction_band_eV": {"HSE06": -0.26, "screened hybrid": 0.04, "r²SCAN+rVV10": -0.35, "rev-vdW-DF2": -0.25, "r²SCAN+rVV10 with spin–orbit coupling": -0.36, "r²SCAN+rVV10 in the large cell": -0.33}, "notes_on_the_results": {"caution": ["In HSE06 and the screened hybrid the perfect sheet's own level for trapped electrons is deeper than this one or within 0.2 eV of it, so in this step the defect holds them little better, if at all. At the charge -1 the carrier is lower when spread over the cell in r²SCAN+rVV10, where a higher state that holds it is counted."]}}], "agreement_of_the_methods": "HSE06, r²SCAN+rVV10 and rev-vdW-DF2 agree on the sign of the formation energy from the elements, and span 0.00 eV, or 0% of the largest. HSE06, screened hybrid, r²SCAN+rVV10 and rev-vdW-DF2 agree on its charge at mid-gap. From the vacuum, the 4 functionals' (0/-1) levels span 0.31 eV, or 16% of HSE06's gap.", "states": [{"charge": 0, "method": "HSE06", "net_spin_μB": 0, "structure": "One Se lies 2.16 Å beyond the sheet's outer plane of atoms, in line with a site of Se along the normal, with 1 Se at 2.23 Å.", "Bader_charges_e": ["Se -0.24"], "one_electron_levels_in_the_gap_eV": {"HSE06": [], "r²SCAN+rVV10 with spin–orbit coupling": []}, "nearest_atoms": ["Se 0.00 0.00 3.80", "Se 0.00 0.00 1.56", "Se -1.64 2.84 1.65", "Se -3.28 0.00 1.65", "Se 1.65 2.84 1.65", "Se -1.64 -2.85 1.65", "Se 3.29 0.00 1.65", "Se 1.64 -2.85 1.65"]}, {"charge": -1, "method": "HSE06", "net_spin_μB": 1, "structure": "One Se lies 2.33 Å beyond the sheet's outer plane of atoms, in line with a site of Se along the normal, with 1 Se at 2.30 Å.", "largest_moments_μB": ["Se 0.22", "Mo 0.12", "Mo 0.12", "Mo 0.11"], "Bader_charges_e": ["Se -0.41"], "one_electron_levels_in_the_gap_eV": {"HSE06": ["0.16 (×2): up, filled, 67% on Se, 33% on Mo", "1.64: up, filled, 53% on Se, 47% on Mo", "0.25 (×2): down, filled, 72% on Se, 28% on Mo"], "r²SCAN+rVV10 with spin–orbit coupling": ["0.04: filled", "0.12: filled", "0.22: filled", "0.30: filled", "1.36: filled"]}, "charge_correction_eV": 0.85, "nearest_atoms": ["Se 0.00 0.00 3.98", "Se -0.01 -0.01 1.68", "Se 1.63 2.82 1.65", "Se 3.26 -0.01 1.65", "Se -1.66 2.82 1.65", "Se 1.62 -2.85 1.65", "Se -3.29 -0.01 1.65", "Se -1.65 -2.85 1.65"]}], "lowest_neutral_shapes_of_the_search": [{"method": "r²SCAN+rVV10, roughly, in the small cell", "above_the_lowest_eV": 0.0, "net_spin_μB": 0, "structure": "One Se lies 2.16 Å beyond the sheet's outer plane of atoms, in line with a site of Se along the normal, with 1 Se at 2.23 Å."}, {"method": "r²SCAN+rVV10, roughly, in the small cell", "above_the_lowest_eV": 1.93, "net_spin_μB": 0, "structure": "One Se lies 1.17 Å beyond the sheet's outer plane of atoms, with 3 Se at 2.26 and 2.82 (×2) Å and 1 Mo at 2.77 Å. Of the host's atoms, these have drawn apart: Mo–Se from 2.53 to 3.48 Å."}], "run_times": ["r²SCAN+rVV10 single point in our DFT code (48 atoms): 16 s on 4 vCPUs (AMD EPYC).", "r²SCAN+rVV10 rough relaxations of the search, up to eight in turn, in our DFT code, 15 runs (49 atoms): 40 to 4,947 s each on 4 vCPUs (AMD EPYC, Intel Xeon).", "relaxations with a learned potential, and not DFT (49 atoms): 4 s on one shared H100.", "relaxations with the learned potential PET-MAD, and not DFT (49 atoms): 49 s on 16 vCPUs (Intel Xeon).", "r²SCAN+rVV10 single point in our DFT code, 5 runs (108 to 109 atoms): 31 to 80 s each on 16 vCPUs (AMD EPYC).", "r²SCAN+rVV10 relaxation in our DFT code, 10 runs (109 atoms): 50 to 399 s each on 16 vCPUs (AMD EPYC, Intel Xeon).", "HSE06 single point in our DFT code (108 atoms): 18 s on one H200.", "HSE06 relaxation in our DFT code, 4 runs (109 atoms): 139 to 583 s each on 16 vCPUs (AMD EPYC, Intel Xeon).", "HSE06 relaxation in our DFT code, 4 runs (109 atoms): 16 to 20 s each on one H100.", "HSE06 search for a lower electronic state in our DFT code, 2 runs (109 atoms): 1,390 to 1,733 s each on 16 vCPUs (AMD EPYC).", "r²SCAN+rVV10 search for a lower electronic state in our DFT code, 3 runs (109 atoms): 216 to 1,048 s each on 16 vCPUs (AMD EPYC, Intel Xeon).", "screened hybrid single point in our DFT code (108 atoms): 23 s on one H200.", "screened hybrid single point with a search for a lower electronic state in our DFT code, 2 runs (109 atoms): 47 to 120 s each on one H200.", "rev-vdW-DF2 single point in our DFT code (108 atoms): 30 s on 16 vCPUs (AMD EPYC).", "rev-vdW-DF2 relaxation with a search for a lower electronic state in our DFT code, 3 runs (109 atoms): 49 to 143 s each on 16 vCPUs (AMD EPYC).", "r²SCAN+rVV10 spin–orbit single point in our DFT code (108 atoms): 14 s on one H200.", "r²SCAN+rVV10 spin–orbit single point with a search for a lower electronic state in our DFT code, 2 runs (109 atoms): 20 to 40 s each on one H200.", "r²SCAN+rVV10 single point in our DFT code (243 atoms): 17 s on one H200.", "r²SCAN+rVV10 relaxation in our DFT code, 2 runs (244 atoms): 19 to 23 s each on one H200.", "HSE06 search for a lower electronic state in our DFT code (109 atoms): 72 s on one H100.", "screened hybrid single point with a search for a lower electronic state in our DFT code (109 atoms): 51 s on one H100.", "r²SCAN+rVV10 spin–orbit single point with a search for a lower electronic state in our DFT code (109 atoms): 22 s on one H100.", "r²SCAN+rVV10 relaxation in our DFT code (244 atoms): 48 s on one H100."]}